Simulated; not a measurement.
{"formula": "AgCrP2S6", "space_group": "P2/c", "property": "magnetic ordering temperature, exchange couplings and magnons", "method": {"name": "r²SCAN linear response, with a classical Monte Carlo", "program": "The DFT code and UppASD 6.0.2"}, "notes": ["The spins are turned slightly, with all the electrons free to relax, and the energy is mapped on E = −Σ J e·e over pairs of unit vectors, so a positive J favours parallel spins.", "The magnons are from linear spin-wave theory without anisotropy.", "The Curie–Weiss temperature is much rougher than an ordering temperature, and can have the wrong sign where couplings compete.", "A coupling's neighbours are the number of such pairs that an atom of its first site has, on average.", "With the same couplings, quantum spins S would have mean-field and Curie–Weiss temperatures (S + 1)/S times as large as these classical ones.", "The remaining notes are on the crystal's structure and ground state.", "Without a U, the gap in r²SCAN+rVV10 of a compound with moments on an open d shell can be several times too narrow.", "r²SCAN+rVV10 can choose the wrong magnetic order, or give one to a crystal that really has none."], "caution": "Some of these results are doubtful; see the notes after them.", "structure": {"cell": {"a": 6.763, "b": 10.6, "c": 5.877, "beta": 105.82}, "sites": [["Ag", "2e", 0, 0.0626, 0.25], ["Cr", "2e", 0, 0.4217, 0.25], ["P", "4g", 0.1695, 0.2536, 0.797], ["S", "4g", 0.2282, 0.4232, 0.9913], ["S", "4g", 0.2375, 0.2696, 0.4825], ["S", "4g", 0.2847, 0.1033, 0.9818]], "relaxed_in": "r²SCAN+rVV10", "starting_structure": "a measured one from the Crystallography Open Database"}, "values": {"neel_temperature_K": null, "mean_field_temperature_K": 181, "curie_weiss_temperature_K": -141, "model_keeps_the_order": true, "magnon_bandwidth_meV": 36, "fastest_magnon_speed_km_per_s": 16, "slowest_magnon_speed_km_per_s": 0.86, "mean_spins_with_what_they_induce_μB": {"Cr": 2.9}, "chief_couplings": [{"pair": "Cr–Cr", "distance_Å": 3.37, "neighbours": 2, "spins": "opposed", "J_meV": -20.5}, {"pair": "Cr–Cr", "distance_Å": 5.88, "neighbours": 2, "spins": "parallel", "J_meV": 2.7}, {"pair": "Cr–Cr", "distance_Å": 6.8, "neighbours": 2, "spins": "opposed", "J_meV": -0.16}, {"pair": "Cr–Cr", "distance_Å": 9.41, "neighbours": 2, "spins": "parallel", "J_meV": -0.05}]}, "ground_state": {"method": "r²SCAN+rVV10", "program": "dft", "energy_above_hull_meV_per_atom": 0, "magnetic_order": "antiferromagnetic"}, "notes_on_the_results": {"notes": ["In this calculation it is an insulator.", "All of one atom's couplings add up to: Cr +46.9 meV. In such a sum each counts as positive where it favours this order. The model fades them out between 7 and 14 Å, and each sum is of the faded ones, though the chief couplings are given whole. In the model, parallel spins lie 42 meV per spin above this order, with the structure held.", "In the model this order is stable against every small turn, so no spiral, canting or other order lies lower.", "In a classical Monte Carlo (UppASD) it orders at 18 K, against 181 K in mean field. Its couplings of over a twentieth of the strongest join the spins only into chains. The Monte Carlo's figure then rests on what little holds the order together, and on the shape of the sample that was simulated, so it isn't given as a value. Whether and where the real crystal orders would also depend on quantum fluctuations and on the anisotropy, which is left out.", "The response is on a k-mesh of 24 points, with a smearing of 0.05 eV.", "For Cr, Mn, Fe and Ni, r²SCAN's couplings are usually too strong (judging by Alaei et al., arXiv:2504.15764). Classical spins order too low, which partly hides that in the temperature."]}, "run_times": {"this_property": ["r²SCAN single point (40 atoms, 20 k-points, spin-polarised, light settings): 14 s on 16 vCPUs (AMD EPYC).", "r²SCAN single point with exchange couplings (40 atoms, 24 k-points, spin-polarised): 9.3 min on 16 vCPUs (Intel Xeon).", "UppASD, classical Heisenberg Monte Carlo temperature scan with the model's ground state and spin waves (4 spins and 116 couplings per cell, supercells of some thousands of spins): 2.3 min on 2 vCPUs (AMD EPYC).", "Together these used 2.6 vCPU-hours."]}}